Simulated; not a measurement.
{"formula": "Ba3ScB9O18", "space_group": "P6_3/m", "property": "electronic permittivity and Born charges", "method": {"name": "HSE06 perturbation theory, with the ions held, on the structure from r²SCAN", "program": "dft", "known_error": "In our tests of HSE06 on 19 crystals without moments, the electronic permittivity was typically 2% from the measured one, and at worst 35% too low."}, "notes": ["The indices and the reflectance, at normal incidence, hold well below the gap and above the vibrations, and the polarisability is by Clausius and Mossotti's relation. A single permittivity is a mean over directions, and the single index and the reflectance follow from the mean electronic permittivity. The principal indices are listed lowest first, and the birefringence is their spread.", "Tensors have x along a and y in the plane of a and b, and a Born tensor is that of the atom at its site's listed position, with a row for each direction of the field. An element's sites are numbered in the structure's order.", "The remaining notes are on the crystal's structure and ground state.", "The gap in r²SCAN is typically 20 to 30% too narrow, by our tests."], "caution": "Some of these results are doubtful; see the notes after them.", "structure": {"cell": {"a": 7.165, "c": 16.418}, "sites": [["Ba", "2a", 0, 0, 0.25], ["Ba", "4f", "1/3", "2/3", 0.1268], ["Sc", "2b", 0, 0, 0], ["B", "6h", 0.4947, 0.115, 0.25], ["B", "12i", 0.1691, 0.4447, 0.5787], ["O", "6h", 0.0844, 0.4163, 0.25], ["O", "6h", 0.4564, 0.2894, 0.25], ["O", "12i", 0.012, 0.2413, 0.5781], ["O", "12i", 0.1199, 0.6116, 0.5785]], "relaxed_in": "r²SCAN", "starting_structure": "a calculated one from the Materials Project"}, "values": {"electronic_permittivity": 2.83, "refractive_index": 1.68, "principal_refractive_indices": [1.606, 1.718, 1.718], "birefringence": 0.112, "reflectance_below_the_gap": 0.065, "electronic_polarisability_Å3_per_formula_unit": 33.0, "electronic_permittivity_tensor": [[2.95, 0, 0], [0, 2.95, 0], [0, 0, 2.58]], "born_charges_e": [{"site": "Ba1", "mean": 2.72, "tensor": [[2.92, -0.01, 0], [0.01, 2.92, 0], [0, 0, 2.33]]}, {"site": "Ba2", "mean": 2.73, "tensor": [[2.77, 0.04, 0], [-0.04, 2.77, 0], [0, 0, 2.67]]}, {"site": "Sc", "mean": 3.9, "tensor": [[3.98, 0.42, 0], [-0.42, 3.98, 0], [0, 0, 3.72]]}, {"site": "B1", "mean": 2.15, "tensor": [[2.38, 0.29, 0], [0.39, 2.99, 0], [0, 0, 1.07]]}, {"site": "B2", "mean": 2.19, "tensor": [[2.43, 0.16, 0.01], [0.35, 3.15, 0.08], [0.08, 0.26, 0.99]]}, {"site": "O1", "mean": -1.84, "tensor": [[-2.41, -0.28, 0], [-0.26, -1.7, 0], [0, 0, -1.43]]}, {"site": "O2", "mean": -1.67, "tensor": [[-1.43, 0.17, 0], [0.1, -2.64, 0], [0, 0, -0.94]]}, {"site": "O3", "mean": -1.88, "tensor": [[-1.5, -0.09, 0.19], [-0.04, -2.74, -0.41], [0.18, -0.45, -1.4]]}, {"site": "O4", "mean": -1.64, "tensor": [[-1.48, 0.29, 0.01], [0.19, -2.61, 0.02], [0.02, 0.03, -0.85]]}]}, "ground_state": {"method": "r²SCAN", "program": "dft", "energy_above_hull_meV_per_atom": 1, "magnetic_order": "none"}, "notes_on_the_results": {"notes": ["The structure's stability wasn't tested in HSE06. In r²SCAN a vibration at Γ is imaginary, at 36i cm⁻¹."]}, "run_times": {"this_property": ["HSE06 single point (62 atoms, 4 k-points): 10 s on 16 vCPUs (AMD EPYC).", "HSE06 DFPT permittivity and Born charges with their ground state (62 atoms, 4 k-points, further k-points of its own for the field's response): 2.0 min on 32 vCPUs (Intel Xeon).", "Together these used 67 vCPU-minutes."]}}